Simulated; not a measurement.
{"fragment": "AlCl3", "formula": "AlCl3", "covered_by": "Cu*, 32 in the cell, or 21.9 a nm²", "face": "θ-CuAl₂(001)", "about": "Part of a network of reactions for the thermal atomic layer deposition of CuAl2 on itself. The slab was cut from the crystal at rev-vdW-DF2's lattice (a = 6.044, c = 4.870 Å), and is 7.1 Å thick, with its lowest 55% of atoms held and Al outermost. In rev-vdW-DF2 it had the lowest surface energy of 29 endings of 9 low-index faces that aren't polar, each in its smallest cell, at chemical potentials midway between those of the film's equilibria with its two neighbouring solids. In rev-vdW-DF2's tests of this slab with Cl, CO and an adatom, a finer k-mesh than the energies' moved an energy of adsorption by up to 0.07 eV (5.8%), a wider cell (where the site was the same) by 0.02 eV (1.8%), and more held layers by 0.10 eV (8.0%), where the percentages are of those energies' mean size. The film is taken to be this form of the crystal, though it may grow in another, or be amorphous.", "method": "Plane-wave PAW DFT in our DFT code. rev-vdW-DF2 made the structures and vibrations, from starts that learned potentials proposed, and r²SCAN+rVV10, optB88-vdW and RPBE are single points on those structures. optB88-vdW is close kin to rev-vdW-DF2, so their agreement shows little. RPBE has no dispersion, so it binds large fragments too weakly, to the slab and to each other. A star marks what is adsorbed. Energies are electronic, with no zero-point energy unless they say so. PET-MAD ran with D3 dispersion. The slab is Al64Cu24, with its lowest 48 atoms held, in a cell of 1.46 nm² by 25 Å, with a dipole correction. Its k-mesh is 3×3 for structures and 3×3 for energies, which are extrapolated from a Gaussian smearing of 0.2 eV. Each energy had a search for lower electronic states. rev-vdW-DF2's also tested for a magnet, and the other methods have spin only where it found one. In a bond or a structure the slab's atoms are marked (s) and the layer's (l), and z is from the slab's highest atom under the layer alone. Atoms count as bonded within 1.22 times the sum of their covalent radii plus 0.1 Å, and hollows of different stacking aren't told apart. Wavenumbers are with the slab held still, so by the reduced mass the stretch of a bond to one of its atoms is too low, by up to about half where that atom is much the lighter. The layer is held still too, so the stretch of a heavy atom's bond to one of its light atoms can be several times too low. The layer serves as the surface. Its atoms stay near their places in the lowest arrangement found in which all touch the slab, and none of the slab's moves by over about 1.8 Å. Each energy is taken against that layer alone. Whatever the equation names is added to the whole layer. Whether such a layer would form, or last at a process's temperature, isn't tested here.", "the_layer_alone_in_rev-vdW-DF2": {"copies_by_their_bonds": {"Cu to 2 Al": 9, "Cu to 4 Al and 1 Cu": 8, "Cu to 1 Al": 6, "Cu to 3 Al": 5, "Cu to 7 Al and 1 Cu": 2, "Cu to 6 Al and 1 Cu": 1, "Cu to 6 Al and 2 Cu": 1}, "contacts_of_bonding_length_between_copies": {"Cu–Cu": 73}, "it_rebuilds_the_face": "It moves atoms of the slab by up to about 1.6 Å."}, "known_errors": ["Against 9 binding energies of H, O and small molecules on Ru, Rh and Ir, derived from measurements, the mean absolute error was 0.33 eV (29% of the mean size) in rev-vdW-DF2, 0.49 (43%) in r²SCAN+rVV10, 0.33 (29%) in optB88-vdW and 0.29 (25%) in RPBE. In rev-vdW-DF2, all of them were too strong. RPBE's error is mostly that of NH₃ and two alkanes, which it binds too weakly or not at all. In rev-vdW-DF2, 7 differences between them of over 0.2 eV (0.61 on average) were 25% off, and 100% had the right sign. So rev-vdW-DF2 missed our pass mark (0.2 eV and 25%, with differences under 50% off and 85% right in sign). Trends between faces are barely tested. No measured case had a halogen, a precursor or a large ligand, or was on Mo or a compound.", "In all 26 whole reactions that were checked against tabulated enthalpies (of metal halides, carbonyls and RuO₄), all four methods put the way from the gaseous precursor to the film too far uphill, by a mean 1.6 to 1.9 eV a molecule (47% to 57% of the mean size). Their spread doesn't show this error, and how it's shared among the steps is unknown.", "That check is of clean faces. Among spectators only two values were checked, water's binding among O on Ru and CO's barrier to burning among O on Rh (with 0.44 of a layer, against the measured 0.5), and the mean absolute error was 0.18 eV (20% of the mean size) in rev-vdW-DF2, 0.33 (37%) in r²SCAN+rVV10, 0.18 (21%) in optB88-vdW and 0.27 (30%) in RPBE. These are too few for a pass.", "A lower arrangement may exist. A fragment that is no step's reactant has seldom had such a start.", "Of 161 random states and tops on covered faces, a search twice as long from another seed found one lower by over 0.1 eV for 29 (18%), by 1.12 eV at most, and only a higher one for 25. It found one for 1 of the 2 that had none.", "In 14 random cases with no spin in the narrower cells, VASP's r²SCAN+rVV10 gave the saddles' heights over their two ends within 0.008 eV of this program's on average (1.0% of their mean size), and 0.04 eV at worst."], "search": "The learned potential PET-MAD relaxed 112 starts, and then 64 changes to the lowest. The starts brought the free molecule down onto the layer, and as that could bond its centre to the surface, 48 more were docked. Another learned potential relaxed the lowest again, with more starts. DFT relaxed 5 of the proposed structures.", "reaction": "AlCl3(g) → AlCl3*", "its_energy_eV": {"covered": {"rev-vdW-DF2": -2.57, "r²SCAN+rVV10": -3.18, "optB88-vdW": -2.55, "RPBE": -1.52, "range": "1.66 eV, 68% of their mean size (0.63 eV without RPBE)", "signs": "agree"}, "clean": {"rev-vdW-DF2": -1.83, "r²SCAN+rVV10": -1.8, "optB88-vdW": -1.92, "RPBE": -1.13}}, "rise_from_the_clean_face_eV": {"rev-vdW-DF2": -0.74, "r²SCAN+rVV10": -1.37, "optB88-vdW": -0.62, "RPBE": -0.39, "range": "0.98 eV, 126% of their mean size (0.75 eV without RPBE)", "signs": "agree"}, "in_rev-vdW-DF2": {"bonded": "Al to 5 Cu; Cl to 1 Cu (×3)", "bonded_on_the_clean_face": "Al to 1 Al; Cl to 1 Al (×2)", "bonds_to_the_slab_Å": {"Al1–Cu(l)": [2.47, 2.63, 2.67, 2.8, 3.0], "Cl2–Cu(l)": [2.36], "Cl3–Cu(l)": [2.38], "Cl4–Cu(l)": [2.37]}, "own_bonds_Å": {"Al1–Cl2": 2.24, "Al1–Cl3": 2.23, "Al1–Cl4": 2.23}, "bader_charge_e": -0.13, "bader_charges_e": {"Al1": 2.04, "Cl2": -0.73, "Cl3": -0.73, "Cl4": -0.72}, "work_function_eV": {"the_layer_alone": 4.65, "with_it": 4.96}, "wavenumbers_cm-1": "41 47 64 112 127 149 154 171 210 354 386 418", "structure_Å": "Al1 0.00 0.00 3.82; Cl2 -1.33 -1.66 4.53; Cl3 1.89 -0.38 4.94; Cl4 -0.97 1.81 4.68; Cu(l) 2.13 -1.17 2.71; Cu(l) -0.58 -2.35 2.41; Cu(l) -0.88 1.97 2.31; Cu(l) 1.90 1.44 2.00; Cu(l) 0.09 -0.08 1.35"}, "doubts": ["Some of these results are doubtful; see the notes after them."], "notes_on_the_results": {"doubts": ["AlCl3* moves distant atoms of the slab or the layer by up to 1.44 Å, so its energy may include a change of the face itself.", "In rev-vdW-DF2 2 of 5 starts of AlCl3* didn't stay as they were. The lowest of those moved an atom of the surface by 1.7 Å, 0.34 eV below the given state, which may be short-lived.", "The layer itself may not last. In rev-vdW-DF2 a structure of it in which one of the slab's atoms left its site lay 0.98 eV lower, and was set aside."]}, "run_times": ["a search for a fragment's layers with the learned potential PET-MAD (123 atoms): 3,510 s on 16 vCPUs (AMD EPYC).", "anneals by molecular dynamics, and relaxations with a learned potential, and not DFT (120 atoms): 101 s on one shared H100.", "relaxations with a learned potential, and not DFT, 2 runs (120 to 124 atoms): 2 to 48 s each on one shared H100.", "rev-vdW-DF2 relaxation of a slab in our DFT code, 9 runs (120 to 124 atoms): 136 to 465 s each on 32 vCPUs (AMD EPYC, Intel Xeon).", "rev-vdW-DF2 single point on a slab in our DFT code, with a search for lower electronic states, 7 runs (120 to 124 atoms): 57 to 810 s each on 16 vCPUs (AMD EPYC, Intel Xeon).", "a search for a fragment's poses with the learned potential PET-MAD (124 atoms): 1,418 s on 16 vCPUs (AMD EPYC).", "r²SCAN+rVV10 single point on a slab in our DFT code, with a search for lower electronic states, 3 runs (120 to 124 atoms): 222 to 826 s each on 16 vCPUs (AMD EPYC, Intel Xeon).", "optB88-vdW single point on a slab in our DFT code, with a search for lower electronic states, 3 runs (120 to 124 atoms): 53 to 106 s each on 16 vCPUs (AMD EPYC, Intel Xeon).", "RPBE single point on a slab in our DFT code, with a search for lower electronic states, 3 runs (120 to 124 atoms): 94 to 189 s each on 16 vCPUs (Intel Xeon).", "rev-vdW-DF2 force constants of an adsorbate by finite differences in our DFT code (124 atoms): 2,484 s on 16 vCPUs (Intel Xeon).", "rev-vdW-DF2 relaxation of a slab in our DFT code (120 atoms): 187 s on 16 vCPUs (Intel Xeon)."]}